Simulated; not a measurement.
{"formula": "Pu2Ir3Al", "space_group": "R-3m", "property": "electric field gradients and quadrupole couplings", "method": {"name": "r²SCAN", "program": "dft", "known_error": "These runs use the DFT code's usual PAW data, as the ground state did."}, "notes": ["The gradients are for atoms at rest. Vzz is the tensor's principal value of largest size. A coupling is the size of eQVzz/h, for the isotope's tabulated quadrupole moment Q (Stone, IAEA, INDC(NDS)-0833, 2021).", "Spin–orbit coupling is left out, which can move the gradients at and beside Pu and Ir. In our tests it moved some heavy elements' by next to nothing, and Bi's in Bi₂Se₃ by over half.", "The remaining notes are on the crystal's structure and ground state.", "A partly filled 5f shell has several states in r²SCAN, and a calculation can end in one that is up to 0.1 eV per atom above the lowest, with another gap and another ranking of the magnetic orders. In our tests, r²SCAN's volumes for metals with moments on plutonium ran from 6% too small to 10% too large.", "The ground state's moments on plutonium are the spins alone, without the orbital moments that spin–orbit coupling brings. The real moments on plutonium, and their order, may be quite different, and in many such metals they vanish.", "DFT can miss strong correlation in the 5f bands of plutonium, so the real states at the Fermi level may be quite different.", "r²SCAN can give a metal moments that are too large, or that the real one lacks, and can choose the wrong order."], "caution": "Some of these results are doubtful; see the notes after them.", "values": {"sites": {"Pu": {"Vzz_1e21_V_per_m2": null}, "Ir": {"Vzz_1e21_V_per_m2": 29.2, "asymmetry": 0.76, "isotope": "191Ir", "quadrupole_coupling_size_MHz": 576, "highest_NQR_line_MHz": 314}, "Al": {"Vzz_1e21_V_per_m2": -2.58, "asymmetry": 0.23, "isotope": "27Al", "quadrupole_coupling_size_MHz": 9.16, "highest_NQR_line_MHz": 2.72}}}, "structure": {"cell": {"a": 5.623, "c": 11.708}, "sites": [["Pu", "6c", 0, 0, 0.3786], ["Ir", "9d", 0.5, 0, 0.5], ["Al", "3a", 0, 0, 0]], "relaxed_in": "r²SCAN", "starting_structure": "a guess, made by putting other elements into another crystal's structure, and relaxing or resizing it with learned potentials"}, "ground_state": {"method": "r²SCAN", "program": "dft", "energy_above_hull_meV_per_atom": 0, "magnetic_order": "antiferromagnetic"}, "notes_on_the_results": {"notes": ["In 10²¹ V/m², Vzz comes out as +23.3 (asymmetry 0.08) at Pu. That isn't given as a value, since the f shell may be partly filled, and this calculation can't be relied on for which of its orbitals are filled.", "By Löwdin's projections in the DFT code, Ir's d orbitals hold 7.97 electrons, and dxy + dx²−y² − (dxz + dyz)/2 − dz² is −0.11, with z along the axis of Vzz. These counts move charge from anions to cations, so they compare only between sites with like neighbours, and to about 0.03 electron. A positive imbalance makes Vzz more positive, but uneven p orbitals, which aren't counted, often outweigh it.", "The gradient at Ir is less sure than the known error says.", "At Al, a coarser mesh of k-points may change the gradient by up to a quarter, or by 0.04 × 10²¹ V/m² where it is small.", "The gradients are those of the magnetic state, whose order, uneven filling of the orbitals or slight distortion can give a site a gradient or an asymmetry that the structure's symmetry forbids. Where it makes a site's atoms differ, the largest is given. Vzz runs from +26.3 to +29.2 at Ir. An NQR line leaves out the hyperfine field of that order, which would split it.", "The remaining notes are on the crystal's structure and ground state.", "In its magnetic order, a distortion strains the crystal by up to 1.0% and shifts atoms by up to 0.03 Å, which is averaged out in the structure that is given."]}, "run_times": {"this_property": ["r²SCAN single point with electric field gradients (12 atoms, 840 k-points, spin-polarised): 9.4 min on 16 vCPUs (Intel Xeon).", "r²SCAN single point with electric field gradients on a coarser k-mesh as a check (12 atoms, 400 k-points, spin-polarised): 2.0 min on 16 vCPUs (Intel Xeon).", "r²SCAN single point (12 atoms, 500 k-points, spin-polarised): 3.5 min on 16 vCPUs (Intel Xeon).", "Together these used 4.0 vCPU-hours."]}}